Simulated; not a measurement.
{"formula": "HgInSeI", "space_group": "P3m1", "property": "refractive index and optical absorption", "method": {"name": "r²SCAN+rVV10 by independent particles, moved to HSE06's gap, without excitons, local fields, phonons or spin–orbit coupling", "program": "dft", "known_error": "In our tests on 54 crystals with direct gaps over 1.2 eV, it missed the refractive index measured below the gap by 3% on average, while Abbe numbers were about a quarter too high, and absorption near the edge was often only half the measured."}, "notes": ["Local fields would lower the index and the absorption most for light polarised perpendicular to its layers. In our tests on four layered semiconductors, that index less the one within the layers was 0.2 to 0.6 too high, so a large birefringence may be half the real one, and a small one many times too small or of the wrong sign. If p, d or f levels of Hg and I form a band edge, spin–orbit coupling mixes them, which can shrink the spread between polarisations.", "The onsets share the error of HSE06's gap. In our tests on 150 semiconductors to which it gave 1 to 4 eV, HSE06 missed the measured gap by 0.3 eV on average, and was up to about 1 eV too narrow in ionic ones.", "The remaining notes are on the crystal's structure and ground state.", "Without spin–orbit coupling, a narrow gap in r²SCAN+rVV10 of a compound of Sb, Te, Hg or Tl can be too wide as well as too narrow.", "With spin–orbit coupling a gap in r²SCAN+rVV10 is usually too narrow, so it needn't be nearer the real one than the gap without."], "caution": "Some of these results are doubtful; see the notes after them.", "structure": {"cell": {"a": 4.106, "c": 8.925}, "sites": [["Hg", "1a", 0, 0, 0], ["In", "1a", 0, 0, 0.2976], ["Se", "1b", "1/3", "2/3", 0.4328], ["I", "1c", "2/3", "1/3", 0.7971]], "relaxed_in": "r²SCAN+rVV10", "starting_structure": "a calculated one from the Alexandria database"}, "values": {"refractive_index_at_long_wavelengths": 2.68, "electronic_permittivity": 7.21, "refractive_index_at_589_nm": 2.99, "refractive_index_at_589_nm_by_polarisation": {"across c": 2.85, "along c": 3.26}, "birefringence_at_long_wavelengths": 0.307, "birefringence_at_589_nm": 0.407, "abbe_number": null, "onset_of_direct_absorption_at_1_per_μm_eV": 1.48, "onset_above_band_gap_eV": 0.11, "onset_of_direct_absorption_at_10_per_μm_eV": 2.83, "direct_absorption_at_589_nm_per_μm": 3.4, "efficiency_of_an_ideal_solar_cell_0.5_μm_thick_by_direct_absorption_percent": 28.2}, "ground_state": {"method": "r²SCAN+rVV10", "program": "dft", "energy_above_hull_meV_per_atom": 20, "magnetic_order": "none"}, "notes_on_the_results": {"notes": ["Every transition is moved up by 0.38 eV, which makes the least direct gap 1.36 eV, as in HSE06. That is also its band gap.", "The transition across r²SCAN+rVV10's least direct gap, at A, is allowed: its Kane energy 2|p|²/m is 2.67 eV, as a mean over polarisations (0.00 across c and 8.0 along c).", "Some polarisation reaches 1 per μm at 1.38 eV, and at 1.90 eV all of them do, a spread of 0.51 eV. By axis, it is first reached at 1.90 eV across c and 1.38 eV along c.", "Up to 8 eV, the mean ε₂, smoothed by 0.1 eV, has peaks of 8.0 at 3.6 eV, 13 at 4.6 eV and 6.3 at 6.7 eV.", "Light of 589 nm lies above the direct gap, so the index there is the real part of a complex one, which we haven't tested and which can change fast with the wavelength. The mean index rises by 0.2255 from 656 to 486 nm, for an Abbe number of 8.8, which doesn't count, since the crystal absorbs at or near those wavelengths.", "Sunlight (AM1.5G) offers 34.2 mA/cm² above the band gap of 1.36 eV, of which a film 500 nm thick on a mirror, with no reflection at its front, absorbs 28.8. With only the radiative loss of a perfect absorber with that gap, a film's efficiency would be 28.2%.", "Spin–orbit coupling, which is left out, narrows the least direct gap by 0.13 eV, and may move the onsets by as much."]}, "run_times": {"this_property": ["HSE06 single point with band energies (4 atoms, 144 k-points, bands at 1 k-point): 12 s on 16 vCPUs (AMD EPYC).", "r²SCAN+rVV10 single point with independent-particle optics (4 atoms, 196 k-points, 57 bands, k·p interpolation between the k-points): 21 s on 4 vCPUs (Intel Xeon).", "r²SCAN+rVV10 single point with independent-particle optics (4 atoms, 196 k-points, 1 k-point for the optics, 8 empty bands): 11 s on 4 vCPUs (AMD EPYC).", "Together these used 5.3 vCPU-minutes."]}}